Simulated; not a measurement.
{"formula": "CsGd2Ag3Te5", "space_group": "Cmcm", "property": "electric field gradients and quadrupole couplings", "method": {"name": "r²SCAN+rVV10", "program": "dft", "known_error": "In our tests on 74 crystals, none a known magnet or with a U, 83 quadrupole couplings lay typically 10% from the measured ones, but small ones can be far off, and in four salts with nearly degenerate d orbitals Fe's Mössbauer splittings were mostly 1.6 to 3 times too large."}, "notes": ["The gradients are for atoms at rest. Vzz is the tensor's principal value of largest size. A coupling is the size of eQVzz/h, for the isotope's tabulated quadrupole moment Q (Stone, IAEA, INDC(NDS)-0833, 2021). A site's number counts its element's sites in the structure's order.", "Spin–orbit coupling is left out, which can move the gradients at and beside Gd and Te. In our tests it moved some heavy elements' by next to nothing, and Bi's in Bi₂Se₃ by over half.", "The gradient at Gd is less sure than the known error says: in our tests on three metals, Gd's was 0.4 to 1.6 times the measured one.", "The gradients are those of the magnetic state, whose order, uneven filling of the orbitals or slight distortion can give a site a gradient or an asymmetry that the structure's symmetry forbids. Where it makes a site's atoms differ, the largest is given. An NQR line leaves out the hyperfine field of that order, which would split it.", "The remaining notes are on the crystal's structure and ground state.", "The gap in r²SCAN+rVV10 is typically 20 to 30% too narrow, by our tests.", "With spin–orbit coupling a gap in r²SCAN+rVV10 is usually too narrow, so it needn't be nearer the real one than the gap without.", "r²SCAN+rVV10 can choose the wrong magnetic order, or give one to a crystal that really has none."], "caution": "Some of these results are doubtful; see the notes after them.", "values": {"sites": {"Cs": {"Vzz_1e21_V_per_m2": 3.95, "asymmetry": 0.47, "Vzz_axis": "along a", "isotope": "133Cs", "quadrupole_coupling_size_MHz": 0.328, "highest_NQR_line_MHz": 0.069}, "Ag1": {"Vzz_1e21_V_per_m2": -6.56, "asymmetry": 0.39}, "Ag2": {"Vzz_1e21_V_per_m2": 0.61, "asymmetry": 0.32}, "Gd": {"Vzz_1e21_V_per_m2": -4.96, "asymmetry": 0.42, "isotope": "155Gd", "quadrupole_coupling_size_MHz": 152, "highest_NQR_line_MHz": 78.4}, "Te1": {"Vzz_1e21_V_per_m2": 10.9, "asymmetry": 0.97}, "Te2": {"Vzz_1e21_V_per_m2": -17.0, "asymmetry": 0.62}, "Te3": {"Vzz_1e21_V_per_m2": 27.3, "asymmetry": 0.28}}}, "structure": {"cell": {"a": 4.556, "b": 16.175, "c": 18.611}, "sites": [["Cs", "4c", 0, 0.0573, 0.25], ["Ag", "4c", 0, 0.3407, 0.25], ["Ag", "8f", 0, 0.4169, 0.5317], ["Gd", "8f", 0, 0.1922, 0.594], ["Te", "4c", 0, 0.7442, 0.25], ["Te", "8f", 0, 0.1749, 0.0719], ["Te", "8f", 0, 0.4372, 0.1197]], "relaxed_in": "r²SCAN+rVV10", "starting_structure": "a measured one from the Crystallography Open Database"}, "ground_state": {"method": "r²SCAN+rVV10", "program": "dft", "energy_above_hull_meV_per_atom": 0, "magnetic_order": "antiferromagnetic"}, "notes_on_the_results": {"notes": ["Where the asymmetry is near 1, Vzz's sign and axis say little.", "The remaining notes are on the crystal's structure and ground state.", "The ground state's band edges weren't searched for again with spin–orbit coupling, so its gap with that may be too wide."]}, "run_times": {"this_property": ["r²SCAN+rVV10 single point with electric field gradients (44 atoms, 48 k-points, spin-polarised): 7.8 min on 16 vCPUs (AMD EPYC)."]}}